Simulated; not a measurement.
{"material": "amorphous SiO₂/largely crystalline HfO₂ with an oxide layer of 50% La and 50% U", "family": "dipole layers between amorphous silica and largely crystalline hafnia", "design": {"dopant": "U", "codopant": "La", "share": 50}, "added_cations_1e14_per_cm2": {"La": 3.63, "U": 3.63}, "method": "Learned potentials made this structure. NEP89 quenched the two films, and PET-MAD relaxed them, and then, with every mass set to 25 u, melted the middle of the stack at 5000 K, held it at 3200 K for 4.5 ps, cooled it to 1400 K in 9 ps and then to 100 K, and relaxed it. r²SCAN at 500 eV (PAW, Γ point, dipole correction) then relaxed it for up to 12 steps, towards 0.12 eV/Å. Atoms tagged 0 stayed where the potentials put them, and those tagged 2 moved as one body. The undoped stacks' and crystalline oxides' values were calculated beforehand in the DFT code, with the same PAW files. A threshold shift is the vacuum step of a blank, which is the same stack with a layer of HfO₂, less this stack's.", "check_against_measurements": "This method missed its check: for six elements, differences between mean shifts were 0.32 V off, where 0.25 was allowed and predicting no change gives 0.44. That supports a large change's direction, and not its size. The other quantities are unchecked. No measured shift was compared for U.", "limits": "There is no silicon channel, gate metal or fixed charge, and the layer was put at the interface by hand. The potentials have no explicit long-range electrostatics. PET-MAD's energies favour large dipoles more than r²SCAN's do, so it probably exaggerates differences between layers. The slab's free faces can set its gap. The melt's height is fixed by an assumed volume for each oxide, which the added thickness mostly repeats.", "note": "This is one small glass. Its step scatters from glass to glass by 0.6 to 1.2 V, depending on the layer, so only the mean of many is a prediction. A state's shares are as the DFT code divides it among the atoms, and another division would give other shares.", "zero_of_the_shifts": "The blank only adds HfO₂ to HfO₂, which should shift nothing, yet its vacuum step lies 0.26 ± 0.05 V from that of the stack with no layer, for an unknown cause. So the zero of these shifts is unsure by about that much, and those from the blank were mostly more negative than the measured ones.", "threshold_shift_of_all_cells_V": {"mean": -0.339, "standard_error": 0.064, "cells": 125, "mean_from_the_stack_with_no_layer": -0.081}, "r2SCAN": {"vacuum_step_hafnia_less_silica_eV": 0.071, "slab_gap_eV": 1.616, "highest_filled_state_shares": {"O": 0.95, "Si": 0.0, "Hf": 0.05, "La": 0.0, "U": 0.0}, "lowest_empty_state_shares": {"O": 0.09, "Si": 0.0, "Hf": 0.0, "La": 0.0, "U": 0.91}, "threshold_shift_V": -1.596, "largest_force_left_eV_per_angstrom": 0.097, "dopants": {"La": {"effective_coordination_number": 4.93, "oxygen_bond_angstrom": 2.435, "share_of_its_oxygens_on_Si": 0.47, "share_of_its_oxygens_on_Hf": 0.42}, "U": {"effective_coordination_number": 4.87, "oxygen_bond_angstrom": 2.035, "share_of_its_oxygens_on_Si": 0.28, "share_of_its_oxygens_on_Hf": 0.33}}, "Si_O_Si_bridges": 41, "oxygens_on_one_Si": 15, "O_O_bonds": 0}, "structure_from_the_learned_potentials": {"cell_angstrom": [10.5, 10.5, 30.0], "elements": "O Si Si O O O Si O O O O Si O Si Si O Si Si O O O Si Si O O O O O O O O O Si O O O Si Si O O O Si O O O O Si O Si O Si O O O O Si O O Si Si O O Si Si O O Si O Si O O O Hf O O Hf O O Hf O O O Hf Hf Hf O O Hf O O Hf O O Hf O O O Hf O O O O O O Hf Hf O O O O O O O O O O O Hf Hf O O O O O O Hf Hf O O Hf O O Hf Hf Hf O O O O Hf O Hf Hf Hf O O La O O O La O O O O La U O O U O O O O U U La O O O", "tags": "11011110011110101111101110110111100101000000001100000110011111001001000012212211222112212211122211111112211121121222122111212212221122222111122111111111111111111111111111", "positions_angstrom": [[1.38, 2.421, 9.539], [1.699, 8.063, 9.393], [0.545, 3.571, 8.834], [7.224, 9.929, 9.569], [0.019, 4.632, 9.975], [5.511, 3.521, 11.863], [0.191, 2.092, 16.024], [4.433, 6.752, 5.248], [5.133, 9.379, 5.744], [9.202, 9.038, 10.785], [4.824, 5.446, 9.503], [10.05, 6.084, 10.535], [8.111, 2.8, 11.854], [8.955, 9.348, 6.884], [3.236, 10.197, 11.134], [5.259, 4.156, 5.304], [9.112, 10.411, 14.522], [6.759, 2.995, 10.995], [2.242, 3.272, 18.991], [2.722, 1.197, 11.345], [2.626, 8.865, 15.005], [8.358, 6.497, 8.138], [0.535, 3.348, 18.719], [9.654, 3.2, 15.57], [2.617, 3.842, 11.368], [4.256, 7.725, 7.685], [8.69, 6.489, 9.713], [8.914, 5.963, 19.008], [6.817, 6.023, 8.061], [10.248, 0.518, 15.589], [2.699, 0.524, 18.878], [7.451, 2.391, 17.288], [5.866, 0.291, 9.481], [9.848, 2.943, 7.86], [9.446, 10.3, 8.098], [3.142, 9.483, 12.592], [4.066, 5.213, 5.682], [1.779, 2.494, 11.13], [5.896, 3.523, 7.714], [5.955, 1.586, 5.788], [10.474, 4.151, 5.571], [6.244, 3.152, 6.168], [1.408, 8.662, 7.921], [2.59, 8.597, 5.68], [10.284, 9.016, 5.959], [8.441, 7.936, 7.458], [3.769, 9.682, 14.13], [9.123, 0.845, 13.174], [6.064, 0.06, 6.402], [7.864, 3.404, 5.981], [1.165, 8.214, 6.388], [2.559, 4.74, 5.234], [1.379, 4.453, 7.737], [6.231, 1.735, 10.108], [9.267, 1.075, 10.402], [1.242, 4.994, 6.185], [0.971, 6.608, 6.217], [2.68, 6.765, 9.394], [9.374, 1.763, 11.878], [8.864, 10.164, 9.703], [4.694, 10.145, 10.418], [7.096, 4.173, 9.92], [9.262, 3.897, 6.646], [3.867, 6.323, 8.474], [2.203, 9.308, 10.262], [5.434, 0.229, 7.902], [4.122, 8.143, 6.087], [9.721, 6.316, 12.094], [6.134, 4.733, 8.775], [9.126, 5.378, 7.288], [7.634, 10.082, 6.245], [3.843, 5.244, 7.281], [4.01, 2.164, 19.266], [5.669, 7.514, 22.949], [5.668, 10.238, 22.756], [7.424, 7.458, 19.439], [9.168, 7.514, 22.948], [7.42, 5.028, 24.711], [0.369, 6.965, 18.995], [5.7, 3.359, 19.096], [9.171, 10.237, 22.756], [0.418, 2.587, 24.761], [9.168, 3.735, 24.338], [9.13, 4.738, 20.636], [9.099, 10.077, 20.558], [3.917, 5.028, 24.711], [9.166, 2.263, 22.948], [4.059, 7.414, 19.495], [3.918, 7.836, 24.763], [7.418, 2.586, 24.766], [6.233, 1.172, 16.45], [9.389, 8.377, 19.428], [5.748, 6.314, 12.138], [9.17, 8.984, 24.339], [0.419, 7.836, 24.762], [0.419, 10.279, 24.713], [1.497, 8.701, 19.474], [2.273, 4.748, 20.598], [9.513, 8.929, 13.963], [7.402, 8.901, 20.914], [7.44, 6.161, 21.105], [0.886, 7.541, 17.084], [8.708, 0.579, 18.98], [0.417, 5.029, 24.711], [2.169, 3.734, 24.337], [5.691, 4.714, 20.629], [3.931, 6.135, 21.145], [5.767, 0.841, 19.007], [7.418, 10.277, 24.713], [3.97, 0.972, 21.053], [2.377, 6.13, 19.099], [9.17, 4.988, 22.753], [3.93, 3.619, 20.828], [2.169, 10.237, 22.756], [5.669, 4.988, 22.755], [5.669, 2.263, 22.95], [7.385, 0.92, 21.136], [5.669, 3.735, 24.338], [7.418, 6.399, 23.237], [1.588, 6.193, 14.778], [0.419, 0.501, 21.065], [0.456, 3.664, 20.443], [2.169, 2.263, 22.948], [4.593, 6.715, 15.59], [3.918, 2.587, 24.764], [3.918, 1.148, 23.239], [7.461, 2.123, 19.376], [7.419, 7.836, 24.765], [2.168, 4.988, 22.754], [2.169, 8.984, 24.338], [9.161, 3.353, 18.978], [5.716, 8.607, 19.139], [0.418, 6.398, 23.237], [5.669, 8.985, 24.339], [0.417, 1.148, 23.238], [2.168, 7.515, 22.946], [3.918, 10.278, 24.714], [3.902, 8.906, 20.849], [3.46, 7.989, 17.588], [2.247, 10.16, 20.626], [0.378, 2.392, 11.973], [7.418, 1.149, 23.239], [3.918, 6.399, 23.237], [5.7, 10.038, 20.593], [4.268, 1.812, 17.078], [5.24, 8.987, 14.037], [7.836, 7.776, 12.224], [5.517, 9.669, 16.65], [5.661, 6.129, 19.194], [3.64, 4.104, 13.845], [1.069, 7.781, 13.229], [0.394, 6.158, 20.987], [7.322, 7.118, 14.496], [5.752, 2.59, 15.156], [0.389, 4.79, 17.897], [1.708, 9.815, 17.239], [6.354, 8.222, 15.717], [7.463, 3.616, 20.882], [3.866, 0.736, 14.508], [4.195, 5.146, 12.045], [7.39, 7.411, 17.256], [0.536, 7.319, 10.192], [2.888, 6.54, 12.25], [0.428, 2.031, 17.657], [2.75, 6.558, 16.3], [3.715, 2.81, 15.351], [8.605, 4.542, 16.979], [7.65, 10.414, 15.281], [3.312, 4.485, 16.495], [1.689, 2.243, 15.415]]}, "structure_after_r2SCAN": {"cell_angstrom": [10.5, 10.5, 30.0], "elements": "O Si Si O O O Si O O O O Si O Si Si O Si Si O O O Si Si O O O O O O O O O Si O O O Si Si O O O Si O O O O Si O Si O Si O O O O Si O O Si Si O O Si Si O O Si O Si O O O Hf O O Hf O O Hf O O O Hf Hf Hf O O Hf O O Hf O O Hf O O O Hf O O O O O O Hf Hf O O O O O O O O O O O Hf Hf O O O O O O Hf Hf O O Hf O O Hf Hf Hf O O O O Hf O Hf Hf Hf O O La O O O La O O O O La U O O U O O O O U U La O O O", "tags": "11011110011110101111101110110111100101000000001100000110011111001001000012212211222112212211122211111112211121121222122111212212221122222111122111111111111111111111111111", "positions_angstrom": [[1.406, 2.434, 9.541], [1.704, 8.061, 9.392], [0.545, 3.571, 8.834], [7.243, 9.89, 9.554], [0.023, 4.621, 9.975], [5.581, 3.418, 11.83], [0.55, 1.996, 15.824], [4.433, 6.752, 5.248], [5.133, 9.379, 5.744], [9.228, 9.005, 10.746], [4.82, 5.432, 9.492], [10.066, 6.072, 10.529], [8.179, 2.782, 11.831], [8.955, 9.348, 6.884], [3.281, 10.167, 11.118], [5.259, 4.156, 5.304], [9.351, 10.31, 14.462], [6.844, 2.962, 10.951], [2.678, 3.094, 18.822], [2.722, 1.146, 11.366], [2.945, 8.59, 14.903], [8.358, 6.497, 8.138], [0.965, 3.195, 18.534], [10.04, 3.136, 15.396], [2.663, 3.797, 11.397], [4.256, 7.725, 7.685], [8.702, 6.478, 9.711], [9.347, 5.771, 18.848], [6.817, 6.023, 8.061], [10.548, 0.447, 15.423], [3.102, 0.326, 18.734], [7.841, 2.244, 17.115], [5.908, 0.283, 9.46], [9.848, 2.943, 7.86], [9.446, 10.3, 8.098], [3.321, 9.377, 12.525], [4.066, 5.213, 5.682], [1.807, 2.464, 11.136], [5.896, 3.523, 7.714], [5.955, 1.586, 5.788], [10.474, 4.151, 5.571], [6.244, 3.152, 6.168], [1.408, 8.662, 7.921], [2.59, 8.597, 5.68], [10.284, 9.016, 5.959], [8.441, 7.936, 7.458], [4.048, 9.448, 14.017], [9.143, 0.769, 13.145], [6.064, 0.06, 6.402], [7.864, 3.404, 5.981], [1.165, 8.214, 6.388], [2.559, 4.74, 5.234], [1.379, 4.453, 7.737], [6.332, 1.721, 10.042], [9.299, 1.046, 10.395], [1.242, 4.994, 6.185], [0.971, 6.608, 6.217], [2.672, 6.755, 9.376], [9.418, 1.718, 11.875], [8.882, 10.144, 9.693], [4.724, 10.172, 10.383], [7.125, 4.17, 9.896], [9.262, 3.897, 6.646], [3.867, 6.323, 8.474], [2.232, 9.3, 10.247], [5.434, 0.229, 7.902], [4.122, 8.143, 6.087], [9.769, 6.271, 12.088], [6.134, 4.733, 8.775], [9.126, 5.378, 7.288], [7.634, 10.082, 6.245], [3.843, 5.244, 7.281], [4.412, 1.979, 19.134], [6.133, 7.28, 22.777], [6.132, 10.003, 22.583], [7.863, 7.25, 19.284], [9.632, 7.279, 22.775], [7.884, 4.793, 24.538], [0.791, 6.778, 18.86], [6.127, 3.124, 18.968], [9.635, 10.003, 22.584], [0.882, 2.352, 24.588], [9.632, 3.5, 24.165], [9.577, 4.532, 20.479], [9.549, 9.88, 20.394], [4.382, 4.794, 24.538], [9.63, 2.029, 22.775], [4.516, 7.207, 19.343], [4.382, 7.602, 24.59], [7.882, 2.352, 24.593], [6.553, 0.959, 16.485], [9.826, 8.186, 19.257], [5.883, 6.24, 11.976], [9.634, 8.749, 24.167], [0.883, 7.602, 24.59], [0.883, 10.044, 24.54], [1.942, 8.479, 19.348], [2.716, 4.552, 20.429], [9.803, 8.865, 13.886], [7.845, 8.694, 20.732], [7.892, 5.942, 20.932], [1.277, 7.387, 16.943], [9.218, 0.408, 18.808], [0.881, 4.794, 24.538], [2.633, 3.499, 24.164], [6.138, 4.494, 20.472], [4.375, 5.914, 20.961], [6.258, 0.625, 18.718], [7.882, 10.042, 24.54], [4.457, 0.747, 20.86], [2.84, 5.929, 18.886], [9.634, 4.753, 22.58], [4.355, 3.408, 20.682], [2.633, 10.002, 22.583], [6.133, 4.754, 22.582], [6.133, 2.029, 22.778], [7.823, 0.705, 20.932], [6.133, 3.5, 24.165], [7.882, 6.165, 23.064], [1.907, 5.952, 14.753], [0.877, 0.27, 20.896], [0.895, 3.464, 20.265], [2.633, 2.028, 22.775], [4.936, 6.515, 15.469], [4.383, 2.353, 24.591], [4.382, 0.913, 23.066], [7.948, 1.932, 19.196], [7.883, 7.601, 24.592], [2.632, 4.753, 22.582], [2.633, 8.749, 24.166], [9.623, 3.179, 18.782], [6.163, 8.403, 18.946], [0.882, 6.164, 23.064], [6.133, 8.75, 24.167], [0.881, 0.914, 23.065], [2.632, 7.28, 22.774], [4.382, 10.043, 24.541], [4.373, 8.691, 20.68], [3.865, 7.783, 17.442], [2.702, 9.929, 20.478], [0.411, 2.357, 11.98], [7.882, 0.914, 23.066], [4.382, 6.165, 23.064], [6.158, 9.836, 20.401], [4.589, 1.641, 16.983], [5.541, 8.785, 13.861], [7.84, 7.739, 12.141], [5.738, 9.465, 16.496], [6.111, 5.912, 19.033], [3.986, 4.085, 13.808], [1.208, 7.563, 13.285], [0.862, 5.946, 20.807], [7.626, 6.991, 14.392], [6.033, 2.312, 15.034], [0.841, 4.658, 17.737], [2.104, 9.647, 17.107], [6.623, 8.013, 15.645], [7.93, 3.4, 20.7], [4.1, 0.479, 14.492], [4.317, 5.065, 12.016], [7.781, 7.139, 17.08], [0.547, 7.305, 10.178], [3.072, 6.504, 12.201], [0.886, 1.911, 17.431], [3.095, 6.295, 16.268], [4.05, 2.589, 15.218], [8.955, 4.447, 16.823], [7.939, 10.207, 15.304], [3.716, 4.238, 16.41], [2.019, 2.136, 15.129]]}, "run_times": ["melt and quench of 2 cells with the learned potential PET-MAD, 64 runs (170 atoms): 2,102 to 7,234 s each on 4 vCPUs (AMD EPYC, Intel Xeon).", "r²SCAN relaxation, 128 runs (170 atoms): 391 to 4,549 s each on 16 vCPUs (AMD EPYC, Intel Xeon).", "HSE06 single point, 4 runs (170 atoms): 601 to 2,364 s each on 16 vCPUs (AMD EPYC, Intel Xeon)."]}